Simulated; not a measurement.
{"formula": "Mg2SiO4", "space_group": "Fd-3m", "property": "point defect", "of": {"defect": "Si on Mg's site"}, "method": {"name": "r²SCAN supercell at one k-point, searched from several starting structures in PBEsol, relaxed in VASP, given its energies by single points in our DFT code, corrected for its size, and set against HSE06's band edges", "program": "VASP 6.6.1 for the supercells' structures, with our DFT code for their energies, our DFT code for the band edges and the permittivity, and pydefect 0.10.1 for the correction", "known_error": "This sort of defect wasn't checked systematically, but donors' levels deeper than 0.1 eV were 0.4 eV from measured ones on average, and anion vacancies' 0.6 eV; formation energies were 0.5 eV off for Schottky and Frenkel pairs, nearly all in halides, and a like calculation of neutral oxygen vacancies was 0.8 eV off. All those tests but the oxygen vacancies' had VASP's energies for the supercells, and not our DFT code's. The cells weren't relaxed again in our DFT code, which would usually change the energies only slightly. A capture's relaxation and emission peak are more sensitive to that."}, "notes": ["The remaining notes are on the crystal's structure and ground state.", "A real form can lie above another if it is made at high pressure or temperature. DFT can also misrank two forms, as r²SCAN puts rutile above anatase, and hcp Co above bcc.", "The gap in r²SCAN is typically 20 to 30% too narrow, by our tests."], "caution": "Some of these results are doubtful; see the notes after them.", "structure": {"origin_choice": 2, "cell": {"a": 8.061}, "sites": [["Mg", "16c", 0, 0, 0], ["Si", "8b", 0.375, 0.375, 0.375], ["O", "32e", 0.2558, 0.2558, 0.2558]], "relaxed_in": "r²SCAN", "starting_structure": "a calculated one from the Materials Project"}, "values": {"host_band_gap_eV": 6.98, "stable_charges": [2, 0, -1], "transition_levels": [{"charges": "+2/0", "above_valence_band_eV": 5.12, "below_conduction_band_eV": 1.86}, {"charges": "0/-1", "above_valence_band_eV": 6.74, "below_conduction_band_eV": 0.25}], "formation_energy_with_fermi_level_at_valence_band_top_eV": {"+2": -5.52, "+1": -0.02, "0": 4.72, "-1": 11.46, "-2": 18.66}, "formation_energy_with_fermi_level_in_mid_gap_eV": 1.46, "growth_for_these_energies": {"favours_the_defect": "most", "chemical_potentials_from_elements_at_0_K_eV": {"Si": 0.0, "Mg": -1.35}, "in_equilibrium_with": ["the phases into which the crystal would decompose, in its place", "elemental Si", "solid Mg₁₄Si₅O₂₄", "solid MgSiO₃ from the Materials Project"]}, "opposite_growth": {"chemical_potentials_from_elements_at_0_K_eV": {"Si": -7.13, "Mg": -4.92}, "in_equilibrium_with": ["the phases into which the crystal would decompose, in its place", "O₂ gas at 1000 K and 1 bar", "solid Mg₁₄Si₅O₂₄", "solid MgSiO₃ from the Materials Project"], "adds_to_formation_energy_eV": 3.56}, "unpaired_electrons": {"+2": 0, "0": 0, "-1": 1}, "capture_of_a_carrier": {"charge_before": 0, "captures": "hole", "zero_phonon_line_eV": 4.74, "relaxation_energy_eV": 1.76, "mean_phonon_energy_meV": 78, "huang_rhys_factor": 22.6, "classical_barrier_to_nonradiative_capture_eV": 1.25, "emission_peak_if_radiative_eV": 2.97, "emission_width_at_300_K_eV": 0.92}}, "ground_state": {"method": "r²SCAN", "program": "our DFT code", "energy_above_hull_meV_per_atom": 55, "magnetic_order": "none"}, "notes_on_the_results": {"notes": ["Charges from +2 to −2 were calculated, in a supercell of 84 atoms whose images lie 9.9 Å apart. There, at one mean-value k-point, away from Γ, VASP relaxed 17 defect structures with PBEsol, and then, with r²SCAN, the best at each charge that the defect held. A relaxation stops, often at its first step in the second functional, once it is predicted to gain under 4 meV more in the first or 8 meV in the second, and that gain is counted. One that runs out of steps may have up to 50 meV left. The size correction (after Kumagai and Oba) uses a static permittivity of 7.5.", "Aligned by the mean electrostatic potential, HSE06's valence-band top lies 0.89 eV below r²SCAN's, and its conduction-band bottom 0.13 eV above r²SCAN's, whose gap is 5.95 eV with the supercell's settings. Unless it is said below, a deep level stays put while those edges move, so its depth changes by that edge's shift.", "The formation energies and levels are from single points in our DFT code with r²SCAN, at the same k-point, on the structures that VASP relaxed: the perfect cell's and the defect's at charges of +2, +1, 0, −1 and −2. The elements' energies are our DFT code's too, as the chemical potentials are. The structures, the spins, the orbitals that decide which states count and the relaxation that follows a capture are VASP's. So are r²SCAN's own gap and band edges above, and the energy by which the perfect crystal traps a carrier, which therefore compares only roughly with the energies here.", "The level (+2/0) takes more than one electron at once (negative U), and there the charge +1 lies 0.38 eV higher.", "At a charge of +2, it has 6 O at 1.86 Å, where Mg had 6 O at 2.06 Å. At a charge of 0, it has 3 O at 1.73 to 1.85 Å, where Mg had 6 O at 2.06 Å (of which 3 O are now 2.57 to 2.64 Å away), and lies 0.5 Å off the site. At a charge of −1, with one unpaired electron, it has 3 O at 1.87 to 2.04 Å, where Mg had 6 O at 2.06 Å (of which 3 O are now 2.51 to 2.63 Å away), and lies 0.3 Å off the site.", "Lower forms of this crystal don't count as competing phases. So where a listed phase is only such a form with defects in it, as judged by its atoms' distances to their neighbours, its energy is raised by this crystal's height above that form. These energies put the crystal 27 meV per atom above its competing phases of other formulas, which is within the functional's error, so it is taken as level with them, which narrows the chemical potentials' range or fixes them.", "At a charge of 0 the defect can capture a hole from the valence-band top, which frees 4.74 eV. The atoms then move, by 2.6 amu^½ Å in mass-weighted distance, and give 1.76 eV to phonons, so the emission peaks at 2.97 eV. Of that relaxation, 0.47 eV is the correction for the cell's size, mostly for the ions' polarisation beyond it. The motion and its forces are only those within the cell. By the forces that set off that motion, the phonons' mean energy is 78 meV, and so the Huang–Rhys factor is 23. That makes the band 0.87 eV wide at half its height in the cold, and 0.92 eV at 300 K. The two states' parabolas cross 1.3 eV up, which is the classical barrier to capture without light. Any error in HSE06's gap passes into these energies. This capture is at the level (+1/0), 4.74 eV above the valence-band top and 2.24 eV below the conduction-band bottom. That isn't among the levels above, since the state at a charge of +1 misses being stable by 0.38 eV where it comes nearest. In that state, with one unpaired electron and 46% of the atoms' spin on one Si, it has 3 O at 1.76 to 1.80 Å, where Mg had 6 O at 2.06 Å (of which 3 O are now 2.30 to 2.35 Å away), and lies 0.3 Å off the site. Stiff modes rule the phonons' mean energy, so the Huang–Rhys factor is a lower bound. The hole is taken from its band's edge, though by this method it first traps itself in this crystal, by 0.84 eV, which would lower the zero-phonon line by as much. In our tests in GaN, this method's emission peaks were 0.15 to 0.9 eV too low.", "O₂ is taken as no richer than at 1000 K and 1 bar, and all else is at 0 K. With the Fermi level less than 2.76 eV above the valence-band top its energy is below zero, so it would form until it had pushed the Fermi level back.", "Only the nearest neighbours are listed, so longer bonds may be left out. HSE06 often makes so wide a gap too narrow, by a few tenths of an eV or, in the widest, by over 2 eV, so levels may lie further from one edge or both than is given, and one just inside the true gap may be missed. The edges' error also passes into the formation energies of charged states, and of those with a shallow or localised carrier.", "The remaining notes are on the crystal's structure and ground state.", "The crystal lies 55 meV per atom above another structure of this formula, a measured one (COD 9014297) in space group Pnma."]}, "run_times": {"this_property": ["Our DFT code, r²SCAN single point, 7 runs: from 2 s (14 atoms, 4×4×4 k-mesh) to 39 s (84 atoms, 1 k-point, spin-polarised, charged cell) on 4 vCPUs, summing to 3.0 min.", "Our DFT code, HSE06 single point with band energies (14 atoms, 4×4×4 k-mesh, bands at 1 k-point): 18 s on 16 vCPUs (AMD EPYC).", "Our DFT code, r²SCAN single point with band energies (14 atoms, 5×5×5 k-mesh, bands at 4 k-points): 6 s on 4 vCPUs (AMD EPYC).", "Our DFT code, r²SCAN DFPT Γ-point phonons, permittivity and Born charges with their ground state (14 atoms, 4×4×4 k-mesh, further k-points of its own for the field's response): 22 s on 4 vCPUs (AMD EPYC 9R45).", "pydefect, finite-size charge corrections, 19 runs: 2 to 3 s each on 4 vCPUs (AMD EPYC), summing to 43 s.", "Its runs, timed or not, include those on the perfect crystal, and any on an element, but not those behind its hull of competing phases."]}}